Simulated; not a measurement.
{"formula": "Li4Fe2O5", "space_group": "Cmmm", "property": "magnetic ordering temperature, exchange couplings and magnons", "method": {"name": "r²SCAN linear response, with a classical Monte Carlo", "program": "The DFT code and UppASD 6.0.2"}, "notes": ["These values belong to the calculated collinear order, which may well not be the real one, and another order would have others.", "The spins are turned slightly, with all the electrons free to relax, and the energy is mapped on E = −Σ J e·e over pairs of unit vectors, so a positive J favours parallel spins.", "The response leaves out the U with which the crystal was relaxed.", "The model leaves out anisotropy, which can hold a collinear order against a small gain.", "The Curie–Weiss temperature is much rougher than an ordering temperature, and can have the wrong sign where couplings compete.", "A coupling's neighbours are the number of such pairs that an atom of its first site has, on average.", "With the same couplings, quantum spins S would have mean-field and Curie–Weiss temperatures (S + 1)/S times as large as these classical ones.", "The remaining notes are on the crystal's structure and ground state.", "In our tests on oxides, the gap in r²SCAN with a U missed measured ones by 0.5 eV on average, and was about as often too wide as too narrow.", "r²SCAN+U can choose the wrong magnetic order, or give one to a crystal that really has none."], "structure": {"cell": {"a": 4.028, "b": 12.453, "c": 4.037}, "sites": [["Li", "2a", 0, 0, 0], ["Li", "2c", 0.5, 0, 0.5], ["Li", "4i", 0, 0.3137, 0], ["Fe", "4j", 0, 0.1582, 0.5], ["O", "2d", 0, 0, 0.5], ["O", "4i", 0, 0.1557, 0], ["O", "4j", 0, 0.3305, 0.5]], "relaxed_in": "r²SCAN+U (U = 2.5 eV on Fe)", "starting_structure": "a calculated one from the Open Quantum Materials Database"}, "values": {"neel_temperature_K": null, "mean_field_temperature_K": 893, "curie_weiss_temperature_K": -805, "model_keeps_the_order": false, "magnon_bandwidth_meV": null, "mean_spins_with_what_they_induce_μB": {"Fe": 4.73}, "chief_couplings": [{"pair": "Fe–Fe", "distance_Å": 3.05, "neighbours": 2, "spins": "half opposed", "J_meV": 3.9}, {"pair": "Fe–Fe", "distance_Å": 3.94, "neighbours": 1, "spins": "opposed", "J_meV": -59.4}, {"pair": "Fe–Fe", "distance_Å": 4.03, "neighbours": 4, "spins": "opposed", "J_meV": -40.3}]}, "ground_state": {"method": "r²SCAN+U", "program": "dft", "energy_above_hull_meV_per_atom": 26, "magnetic_order": "antiferromagnetic"}, "notes_on_the_results": {"notes": ["In this calculation it is an insulator.", "All of one atom's couplings add up to: Fe +231 meV. In such a sum each counts as positive where it favours this order. The model fades them out between 7 and 14 Å, and each sum is of the faded ones, though the chief couplings are given whole. In the model, parallel spins lie 220 meV per spin above this order, with the structure held.", "Cooling periodic samples in UppASD finds nothing that counts as another order, but minimising the model's energy in our own scripts finds a coplanar state, such as a spiral, 0.13 meV per spin below this order. That gain is 0.1% of that state's energy. In that state the Fe–Fe pairs at 3.05 Å that are opposed in this order have a mean cosine of +0.04, and the Fe–Fe pairs at 3.05 Å that are parallel in this order have a mean cosine of +0.04.", "In a classical Monte Carlo (UppASD) a sample that wasn't shaped for the lower state orders at 323 K, against 893 K in mean field. Since that state isn't the collinear order that was calculated, only the mean-field figure, which is nearly the same for both, is given as a value. In two directions or three the order has next to no stiffness against a slow twist, since its couplings are weak there, or cancel. The Monte Carlo's figure then rests on what little holds the order together, and on the shape of the sample that was simulated, so it isn't given as a value. Whether and where the real crystal orders would also depend on quantum fluctuations and on the anisotropy, which is left out.", "The response is on a k-mesh of 100 points, with a smearing of 0.05 eV.", "For Cr, Mn, Fe and Ni, r²SCAN's couplings are usually too strong (judging by Alaei et al., arXiv:2504.15764). Classical spins order too low, which partly hides that in the temperature."]}, "run_times": {"this_property": ["r²SCAN single point (22 atoms, 75 k-points, spin-polarised, light settings): 7 s on 16 vCPUs (Intel Xeon).", "r²SCAN single point with exchange couplings (22 atoms, 100 k-points, spin-polarised): 73 s on 16 vCPUs (Intel Xeon).", "UppASD, classical Heisenberg Monte Carlo temperature scan with the model's ground state and spin waves (4 spins and 452 couplings per cell, supercells of some thousands of spins): 5.5 min on 2 vCPUs (Intel Xeon).", "Together these used 32 vCPU-minutes."]}}